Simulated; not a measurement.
{"formula": "Sr3SnO", "space_group": "Pm-3m", "property": "point defect", "of": {"defect": "N on Sn's site"}, "method": {"name": "HSE06 supercell at one k-point, with the atoms held where r²SCAN+rVV10 left them after a search in PBEsol, and corrected for its size", "program": "VASP 6.6.1, with our DFT code for the band gap and the permittivities, and pydefect 0.10.1 for the correction", "known_error": "Twenty donors' levels were 0.13 eV from measured ones on average, but the eight deeper than 0.1 eV were 0.3 off and the worst 1.2; those tests had no host whose gap r²SCAN closes."}, "notes": ["A shallow level's depth isn't the hybrid's own, since the model takes its mass and permittivity from the study in r²SCAN.", "The values leave out spin–orbit coupling."], "caution": "Some of these results are doubtful; see the notes after them.", "structure": {"cell": {"a": 5.121}, "sites": [["Sr", "3c", 0, 0.5, 0.5], ["Sn", "1a", 0, 0, 0], ["O", "1b", 0.5, 0.5, 0.5]], "relaxed_in": "r²SCAN+rVV10", "starting_structure": "a calculated one from the Materials Project"}, "values": {"host_band_gap_eV": 0.16, "stable_charges": [1, 0], "transition_levels": [{"charges": "+1/0", "above_valence_band_eV": 0.16, "below_conduction_band_eV": 0.0, "kind": "shallow donor"}]}, "ground_state": {"method": "r²SCAN+rVV10", "program": "our DFT code", "energy_above_hull_meV_per_atom": 0, "magnetic_order": "none"}, "notes_on_the_results": {"notes": ["Charges from +1 to −1 were calculated, in a supercell of 50 atoms whose images lie 11.5 Å apart. There, at one mean-value k-point, away from Γ, VASP relaxed nine defect structures with PBEsol, and then, with r²SCAN+rVV10, the best at each charge that the defect held. A relaxation stops, often at its first step in the second functional, once it is predicted to gain under 4 meV more in the first or 8 meV in the second, and that gain is counted. One that runs out of steps may have up to 50 meV left. The size correction (after Kumagai and Oba) uses a static permittivity of 47, from our DFT code's perturbation theory with r²SCAN. That functional gives this crystal next to no gap, so the permittivity is a rough one, from a coarse k-mesh that avoids the points of high symmetry.", "VASP then ran HSE06 on three of the defect's structures and on the perfect cell, with the atoms held. Those are the states that were stable in r²SCAN or might become so, and the hybrid hasn't tested any other charge. The valence-band top is the perfect cell's highest level, moved by r²SCAN's step from its k-point to the true top, and the gap of 0.2 eV is HSE06's by our DFT code.", "As the Fermi level rises through the gap, the defect's charge goes from +1 to 0. (+1/0) is shallow: no deeper state of its electron was found, and a hydrogen-like model with a calculated band mass of 0.13 free-electron masses binds it by under 0.01 eV. No negative state was found to be stable in the gap (though the crossing (+1/−1) lies only 0.29 eV inside the conduction band).", "Counting from the valence-band top, the study from r²SCAN+rVV10's energies, in the same gap, has (+1/0) at 0.12 eV.", "At a charge of +1, it has 4 Sr at 2.58 to 2.60 Å, where Sn had 12 Sr at 3.62 Å (of which 8 Sr are now 3.91 to 4.91 Å away), and lies 1.4 Å off the site.", "At a charge of −1 the extra electrons spread widely from each of the search's usual starting structures that settled in PBEsol, whose conduction band lies too low. So three distorted starting structures were relaxed again at a k-point where that band lies 0.44 eV higher. The lowest structure that kept those electrons localised gave no such state back at the usual k-point, with its atoms held. A DX centre isn't ruled out.", "With so narrow a gap in r²SCAN the bands are far from parabolic, so the band mass is rough, and so is a shallow level's depth. Only the nearest neighbours are listed, so longer bonds may be left out.", "In r²SCAN+rVV10 the crystal's bands meet or nearly do, so its step to the valence-band top is rough.", "The remaining notes are on the crystal's structure and ground state.", "The ground state's bands, in r²SCAN+rVV10, touch or overlap only slightly, and that functional can close a real gap."]}, "run_times": {"this_property": ["Our DFT code, r²SCAN single point, 2 runs (5 atoms): 6 s (5×5×5 k-mesh) and 9 s (686 k-points) on 4 vCPUs (AMD EPYC).", "Our DFT code, r²SCAN single point with band energies, 4 runs (5 atoms): from 5 s (128 k-points, bands at 4 k-points) to 22 s (500 k-points, bands at 204 k-points) on 4 vCPUs (AMD EPYC), summing to 47 s.", "Our DFT code, HSE06 single point (5 atoms, 108 k-points): 8 s on 16 vCPUs (AMD EPYC).", "Our DFT code, HSE06 single point with band energies, 3 runs (5 atoms, 108 k-points, bands at 2 k-points): 16 to 23 s each on 16 vCPUs (AMD EPYC), summing to 59 s.", "Our DFT code, r²SCAN DFPT permittivity and Born charges with their ground state (5 atoms, 54 k-points): 31 s on 4 vCPUs (AMD EPYC).", "Our DFT code, r²SCAN DFPT Γ-point phonons with their ground state (5 atoms, 54 k-points): 1.8 min on 4 vCPUs (AMD EPYC).", "pydefect, finite-size charge corrections, 11 runs: 2 s each on 4 vCPUs, summing to 22 s.", "Its runs, timed or not, include those on the perfect crystal, and the semilocal search for the defect's structures."]}}